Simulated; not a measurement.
{"series": "Core levels after adsorption of ethyl compounds, EtX, on α-cristobalite SiO₂(101) with 4.9 single silanols per nm²", "what_changes": "the head group X", "about": "These values are gathered from the members' own records, and the series may have further members that aren't given here. A pair of members is compared in the methods that have both. The methods disagree on it if two put it in opposite orders, each by more than any stated margin, and it's otherwise too close to tell if one is within that margin. Signs are counted likewise. A percentage is null where the mean size is within the margin. Agreement between methods doesn't show that they're right.", "quantities": [{"quantity": "O 1s binding energy from the clean face's vacuum level, in eV", "methods_and_checks": ["Plane-wave PAW DFT in VASP 6.6.1, as the difference of total energies with and without a core hole, corrected on a surface for the hole's periodic images. Each functional takes the same structure, which r²SCAN+rVV10 in our DFT code relaxed, mostly from a learned potential's proposal. Each element's binding energies are tied to one measured line, so the functionals' agreement on their size shows little, and it's their changes between members that test them. The runs have a frozen core, and on our test molecules r²SCAN's 2p shifts of Al, Si, P and S were on average 6 to 7% larger than all-electron PySCF's, by up to 0.6 eV, and some metals' were off by as large a share or more. A small shift whose initial- and final-state parts nearly cancel can be off by a larger one. A member with unlike atoms of an element gives the sort that its note names. Unless the quantity names an element, that atom can be of another element from one member to the next, as the one that binds comes first. Outside metals each face has its own zero, its vacuum level, so a change of binding energy between faces includes that of their potentials, and spectra wouldn't show it as it stands. Members can differ in their site and coverage, and their own records have the known errors."], "members": [{"member": "EtOH", "note": "1s of O in EtOH (which has no bond to the surface), bonded to H and C; its sort is unchecked against measurements", "r²SCAN": 538.91, "HSE06": 538.92, "PBEsol": 538.97}, {"member": "EtCOOH", "note": "1s of O in EtCOOH (which has no bond to the surface), bonded to C; its sort is unchecked against measurements", "r²SCAN": 537.99, "HSE06": 537.97, "PBEsol": 538.03}], "agreement": {"margin": 0.1, "all methods": {"on_each_member's_sign": {"agree": 2, "disagree": 0}, "on_each_pair's_order": {"agree": 1, "disagree": 0}}, "HSE06 against r²SCAN": {"on_each_member's_sign": {"agree": 2, "disagree": 0}, "on_each_pair's_order": {"agree": 1, "disagree": 0}, "mean_difference": -0.005, "mean_absolute_difference_as_percent_of_the_mean_size": 0.0, "mean_absolute_difference_in_changes_between_members_as_percent_of_their_mean_size": 3.3}, "PBEsol against r²SCAN": {"on_each_member's_sign": {"agree": 2, "disagree": 0}, "on_each_pair's_order": {"agree": 1, "disagree": 0}, "mean_difference": 0.05, "mean_absolute_difference_as_percent_of_the_mean_size": 0.0, "mean_absolute_difference_in_changes_between_members_as_percent_of_their_mean_size": 2.2}}}, {"quantity": "shift of the named atom's line from the free molecule's, in eV", "methods_and_checks": ["Plane-wave PAW DFT in VASP 6.6.1, as the difference of total energies with and without a core hole, corrected on a surface for the hole's periodic images. Each functional takes the same structure, which r²SCAN+rVV10 in our DFT code relaxed, mostly from a learned potential's proposal. Each element's binding energies are tied to one measured line, so the functionals' agreement on their size shows little, and it's their changes between members that test them. The runs have a frozen core, and on our test molecules r²SCAN's 2p shifts of Al, Si, P and S were on average 6 to 7% larger than all-electron PySCF's, by up to 0.6 eV, and some metals' were off by as large a share or more. A small shift whose initial- and final-state parts nearly cancel can be off by a larger one. A member with unlike atoms of an element gives the sort that its note names. Unless the quantity names an element, that atom can be of another element from one member to the next, as the one that binds comes first. Outside metals each face has its own zero, its vacuum level, so a change of binding energy between faces includes that of their potentials, and spectra wouldn't show it as it stands. Members can differ in their site and coverage, and their own records have the known errors."], "members": [{"member": "EtOH", "note": "1s of O in EtOH (which has no bond to the surface), bonded to H and C; counted from free EtOH's O bonded to H and C; its sort is unchecked against measurements", "r²SCAN": 0.15, "HSE06": 0.16, "PBEsol": 0.14}, {"member": "EtCOOH", "note": "1s of O in EtCOOH (which has no bond to the surface), bonded to C; counted from free EtCOOH's O bonded to C; its sort is unchecked against measurements", "r²SCAN": -0.06, "HSE06": -0.09, "PBEsol": -0.1}], "agreement": {"margin": 0.1, "all methods": {"on_each_member's_sign": {"agree": 1, "disagree": 0, "too_close_to_tell": 1}, "on_each_pair's_order": {"agree": 1, "disagree": 0}}, "HSE06 against r²SCAN": {"on_each_member's_sign": {"agree": 1, "disagree": 0, "too_close_to_tell": 1}, "on_each_pair's_order": {"agree": 1, "disagree": 0}, "mean_difference": -0.01, "mean_absolute_difference_as_percent_of_the_mean_size": 19.0, "mean_absolute_difference_in_changes_between_members_as_percent_of_their_mean_size": 19.0}, "PBEsol against r²SCAN": {"on_each_member's_sign": {"agree": 1, "disagree": 0, "too_close_to_tell": 1}, "on_each_pair's_order": {"agree": 1, "disagree": 0}, "mean_difference": -0.025, "mean_absolute_difference_as_percent_of_the_mean_size": 23.8, "mean_absolute_difference_in_changes_between_members_as_percent_of_their_mean_size": 14.3}}}, {"quantity": "C 1s binding energy from the clean face's vacuum level, in eV", "methods_and_checks": ["Plane-wave PAW DFT in VASP 6.6.1, as the difference of total energies with and without a core hole, corrected on a surface for the hole's periodic images. Each functional takes the same structure, which r²SCAN+rVV10 in our DFT code relaxed, mostly from a learned potential's proposal. Each element's binding energies are tied to one measured line, so the functionals' agreement on their size shows little, and it's their changes between members that test them. The runs have a frozen core, and on our test molecules r²SCAN's 2p shifts of Al, Si, P and S were on average 6 to 7% larger than all-electron PySCF's, by up to 0.6 eV, and some metals' were off by as large a share or more. A small shift whose initial- and final-state parts nearly cancel can be off by a larger one. A member with unlike atoms of an element gives the sort that its note names. Unless the quantity names an element, that atom can be of another element from one member to the next, as the one that binds comes first. Outside metals each face has its own zero, its vacuum level, so a change of binding energy between faces includes that of their potentials, and spectra wouldn't show it as it stands. Members can differ in their site and coverage, and their own records have the known errors."], "members": [{"member": "EtOH", "note": "1s of C in EtOH (which has no bond to the surface), bonded to 2 H, O and C; its sort is unchecked against measurements", "r²SCAN": 292.6, "HSE06": 292.64, "PBEsol": 292.57}, {"member": "EtCOOH", "note": "1s of C in EtCOOH (which has no bond to the surface), bonded to 2 O and C; its sort is unchecked against measurements", "r²SCAN": 294.88, "HSE06": 295.13, "PBEsol": 294.72}], "agreement": {"margin": 0.1, "all methods": {"on_each_member's_sign": {"agree": 2, "disagree": 0}, "on_each_pair's_order": {"agree": 1, "disagree": 0}}, "HSE06 against r²SCAN": {"on_each_member's_sign": {"agree": 2, "disagree": 0}, "on_each_pair's_order": {"agree": 1, "disagree": 0}, "mean_difference": 0.145, "mean_absolute_difference_as_percent_of_the_mean_size": 0.0, "mean_absolute_difference_in_changes_between_members_as_percent_of_their_mean_size": 9.2}, "PBEsol against r²SCAN": {"on_each_member's_sign": {"agree": 2, "disagree": 0}, "on_each_pair's_order": {"agree": 1, "disagree": 0}, "mean_difference": -0.095, "mean_absolute_difference_as_percent_of_the_mean_size": 0.0, "mean_absolute_difference_in_changes_between_members_as_percent_of_their_mean_size": 5.7}}}]}